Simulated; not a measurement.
{"formula": "Rb4PoO4", "space_group": "P-1", "property": "relaxed structure and formation energy", "method": {"name": "r²SCAN", "program": "our DFT code", "known_error": "On oxides and halides in our tests, it missed measured formation enthalpies by 0.07 eV per atom and volumes by 1% on average."}, "notes": ["A learned potential took the relaxation's first steps, and DFT finished it. No distortion of lower symmetry was looked for, except any that an order of spins or orbitals brings, so the crystal may be unstable against one.", "The values with spin–orbit coupling rest on a further run, with no atom moved. All the others leave it out. In our tests on six compounds, our DFT code and VASP differed by 0.01 eV per atom on average in the coupling's effect on the formation energy.", "The hull is built from a list of measured and predicted phases of these elements, in the same method. Most of those were relaxed by a learned potential and then loosely by DFT, which in a few left the potential's cell as it was.", "Without spin–orbit coupling, which lowers free atoms of Tl, Pb, Bi and Po, the cohesive energy is too high.", "The density takes Po's mass number as 209.", "A label such as Rb1 counts that element's sites, in the structure's order.", "The formation energy is relative to bcc Rb, simple cubic Po and O₂ molecules.", "Nearly all the compounds of Po from which the hull is built are copies of like elements' compounds, so a missing competing phase is likelier than usual.", "Polonium has no stable isotope, so this crystal is radioactive.", "With spin–orbit coupling a gap in r²SCAN is usually too narrow, so it needn't be nearer the real one than the gap without."], "caution": "Some of these results are doubtful; see the notes after them.", "values": {"formation_energy_eV_per_atom": -1.375, "energy_above_hull_meV_per_atom": 0, "cohesive_energy_eV_per_atom": 3.21, "band_gap_eV": 2.63, "gap_is_direct": false, "least_direct_gap_eV": 2.65, "density_g_per_cm3": 4.83, "volume_Å3_per_atom": 23.49, "magnetic_order": "none", "formation_energy_with_spin_orbit_eV_per_atom": -1.311, "band_gap_with_spin_orbit_eV": 2.51, "least_direct_gap_with_spin_orbit_eV": 2.53, "dimensions_of_bonding": 3, "is_polar": false, "nearest_neighbours_Å": {"Po–O": 2.02, "Rb–O": 2.79}, "neighbours": {"Rb1": "5 O at 2.79 to 2.89 Å [distorted RbO₅ square pyramid]", "Rb2": "5 O at 2.87 to 3.07 Å", "Rb3": "4 O at 2.80 to 2.88 Å [RbO₄, with angles of 87 to 126°]", "Rb4": "6 O at 2.85 to 3.35 Å", "Po": "4 O at 2.02 to 2.17 Å [PoO₄, with angles of 90 to 129°]", "O1, O2 and O3": "1 Po at 2.02 to 2.17 Å and 5 Rb at 2.79 to 3.11 Å", "O4": "1 Po at 2.10 Å and 5 Rb at 2.83 to 3.35 Å"}, "shortest_distances_of_other_pairs_Å": {"Rb–Rb": 3.56, "Rb–Po": 3.75}, "lowest_mixture_of_other_formulas": [{"formula": "Rb6PoO6", "space_group": "R-3", "share_of_atoms": 0.667, "formation_energy_eV_per_atom": -1.318, "structure_is_by_analogy": true}, {"formula": "Rb2PoO3", "space_group": "P2_1/c", "share_of_atoms": 0.256, "formation_energy_eV_per_atom": -1.451, "structure_is_by_analogy": true}, {"formula": "Rb6Po2O", "space_group": "P-3m1", "share_of_atoms": 0.077, "formation_energy_eV_per_atom": -1.113, "structure_is_by_analogy": true}], "energy_above_that_mixture_meV_per_atom": -38}, "structure": {"cell": {"a": 6.955, "b": 7.03, "c": 10.243, "alpha": 74.67, "beta": 70.93, "gamma": 64.51}, "sites": [["Rb", "2i", -0.0013, 0.2248, 0.0526], ["Rb", "2i", 0.07, 0.263, 0.667], ["Rb", "2i", 0.2605, 0.7321, 0.5387], ["Rb", "2i", 0.4616, 0.7011, 0.1226], ["Po", "2i", 0.3621, 0.1841, 0.2742], ["O", "2i", 0.1456, 0.028, 0.2961], ["O", "2i", 0.2175, 0.4249, 0.136], ["O", "2i", 0.3285, 0.4128, 0.3947], ["O", "2i", 0.3401, 0.9438, 0.8711]], "relaxed_in": "r²SCAN", "before_relaxation": {"source": "a guess, made by putting other elements into another crystal's structure, with its cell estimated from like compounds, by learned potentials and a fit to DFT's volumes", "space_group": "P-1", "cell": {"a": 6.916, "b": 7.027, "c": 10.301, "alpha": 74.42, "beta": 71.5, "gamma": 64.89}, "sites": [["Rb", "2i", 0.0017, 0.2247, 0.0494], ["Rb", "2i", 0.0683, 0.2613, 0.6711], ["Rb", "2i", 0.2564, 0.7288, 0.5428], ["Rb", "2i", 0.4655, 0.695, 0.1219], ["Po", "2i", 0.3634, 0.1792, 0.2761], ["O", "2i", 0.1479, 0.0205, 0.2919], ["O", "2i", 0.2117, 0.4239, 0.1397], ["O", "2i", 0.332, 0.4102, 0.3941], ["O", "2i", 0.3399, 0.9358, 0.8712]]}}, "notes_on_the_results": {"notes": ["Another structure of this formula, one built by analogy with a form of Rb₄PbO₄, in space group P2_1/c, lies 1 meV per atom above the crystal, which counts as a tie, and has nearly the same volume.", "The relaxed crystal is itself among the listed phases, one built by analogy with a form of Rb₄PbO₄.", "No moments survive from a start with parallel spins.", "The band gap is indirect, from a point near k = (0.33, 0.37, 0.08) to a point near k = (0.38, 0.13, −0.12). At their nearest, the two edges' k-points lie 0.28 Å⁻¹ apart. The least direct gap lies at a point near k = (0.4, 0.3, 0.04). Here k is in the reciprocal axes of the conventional cell.", "Spin–orbit coupling narrows the gap in r²SCAN little, if at all. In our tests on such compounds of Pb, Bi or Po, that gap was typically 20 to 30% narrower than HSE06's, which may itself be too wide."]}, "run_times": {"relaxation_and_ground_state": ["The learned potential PET-MAD, first guess at the structure, which DFT may not use (18 atoms): 14 s on 4 vCPUs (Intel Xeon).", "Our DFT code, r²SCAN single point, 2 runs (18 atoms): 28 s (108 k-points) and 30 s (24 k-points, spin-polarised) on 16 vCPUs (Intel Xeon).", "Our DFT code, r²SCAN single point (18 atoms, 18 k-points): 24 s on 4 vCPUs (Intel Xeon).", "Our DFT code, r²SCAN relaxation (18 atoms, 24 k-points, 17 steps): 2.4 min on 16 vCPUs (Intel Xeon).", "Our DFT code, r²SCAN single point with band energies, 3 runs (18 atoms, 24 k-points): from 12 s (bands at 15 k-points) to 30 s (bands at 114 k-points) on 16 vCPUs (Intel Xeon), summing to 66 s.", "Our DFT code, r²SCAN+SOC single point with band energies, 2 runs (18 atoms, 18 k-points): 2.4 min (bands at 16 k-points) and 19 min (with a search for the band edges over many further k-points) on 16 vCPUs.", "Together these used 6.9 vCPU-hours."]}}